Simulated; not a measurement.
{"formula": "Th2S5", "space_group": "Pbcn", "property": "electronic permittivity and Born charges", "method": {"name": "HSE06 perturbation theory, with the ions held, on the structure from r²SCAN", "program": "dft", "known_error": "In our tests of HSE06 on 19 crystals without moments, the electronic permittivity was typically 2% from the measured one, and at worst 35% too low."}, "notes": ["The indices and the reflectance, at normal incidence, hold well below the gap and above the vibrations, and the polarisability is by Clausius and Mossotti's relation. A single permittivity is a mean over directions, and the single index and the reflectance follow from the mean electronic permittivity. The principal indices are listed lowest first, and the birefringence is their spread.", "Tensors have x along a and y in the plane of a and b, and a Born tensor is that of the atom at its site's listed position, with a row for each direction of the field. An element's sites are numbered in the structure's order.", "The structure's stability wasn't tested in HSE06.", "The values leave out spin–orbit coupling.", "The remaining notes are on the crystal's structure and ground state.", "The gap in r²SCAN is typically 20 to 30% too narrow, by our tests."], "caution": "Some of these results are doubtful; see the notes after them.", "values": {"electronic_permittivity": 9.26, "refractive_index": 3.04, "principal_refractive_indices": [2.74, 3.182, 3.187], "birefringence": 0.447, "reflectance_below_the_gap": 0.255, "electronic_polarisability_Å3_per_formula_unit": 26.3, "electronic_permittivity_tensor": [[10.1, 0, 0], [0, 7.51, 0], [0, 0, 10.2]], "born_charges_e": [{"site": "Th", "mean": 5.72, "tensor": [[5.68, -0.41, -0.01], [0.21, 5.81, -0.15], [0.04, 0.02, 5.68]]}, {"site": "S1", "mean": -2.78, "tensor": [[-3.33, 0, 0.11], [0, -1.64, 0], [-0.29, 0, -3.37]]}, {"site": "S2", "mean": -1.27, "tensor": [[-0.95, -0.11, -1.23], [-0.19, -1.92, 0.13], [-1.28, 0.09, -0.95]]}, {"site": "S3", "mean": -3.06, "tensor": [[-3.07, 0.26, -0.51], [0.1, -3.07, 0.18], [-0.62, 0.39, -3.05]]}]}, "structure": {"cell": {"a": 7.646, "b": 10.226, "c": 7.686}, "sites": [["Th", "8d", 0.2325, 0.1461, 0.0203], ["S", "4c", 0, 0.7517, 0.25], ["S", "8d", 0.0978, 0.3986, 0.1506], ["S", "8d", 0.1381, 0.1082, 0.389]], "relaxed_in": "r²SCAN", "starting_structure": "a calculated one from the Materials Project"}, "ground_state": {"method": "r²SCAN", "program": "dft", "energy_above_hull_meV_per_atom": 0, "magnetic_order": "none"}, "notes_on_the_results": {"notes": ["Those differ slightly, which adds to the error of any difference between the runs, and can by itself fail a check.", "The field's first k-mesh was too coarse, so HSE06's response is from a finer one."]}, "run_times": {"this_property": ["HSE06 single point (28 atoms, 8 k-points): 20 s on 16 vCPUs (AMD EPYC).", "HSE06 DFPT permittivity and Born charges with their ground state (28 atoms, 8 k-points): 27 min on 32 vCPUs (Intel Xeon).", "r²SCAN DFPT permittivity and Born charges with their ground state (28 atoms, 8 k-points): 2.5 min on 16 vCPUs (Intel Xeon).", "r²SCAN DFPT permittivity and Born charges with their ground state (28 atoms, 36 k-points, 100-point k-mesh for the density and further k-points of its own for the field's response): 2.6 min on 16 vCPUs (AMD EPYC).", "HSE06 DFPT permittivity and Born charges with their ground state (28 atoms, 36 k-points, further k-points of its own for the field's response): 12 min on 32 vCPUs (Intel Xeon).", "Together these used 23 vCPU-hours."]}}